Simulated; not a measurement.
{"formula": "SrAg2SiS4", "space_group": "I222", "property": "point defect", "of": {"defect": "S vacancy"}, "method": {"name": "DD-RSH-CAM supercell at one k-point, with the atoms held where r²SCAN left them after a search in PBEsol, and corrected for its size", "program": "VASP 6.6.1, with our DFT code for the band gap and the permittivities, and pydefect 0.10.1 for the correction", "known_error": "Seven anion vacancies' levels were 0.2 eV from measured ones on average."}, "notes": ["Charges from +2 to 0 were calculated, in a supercell of 48 atoms whose images lie 10.2 Å apart. There, at one mean-value k-point, away from Γ, VASP relaxed six defect structures with PBEsol, and then, with r²SCAN, the best at each charge that the defect held. A relaxation stops, often at its first step in the second functional, once it is predicted to gain under 4 meV more in the first or 8 meV in the second, and that gain is counted. One that runs out of steps may have up to 50 meV left. The size correction (after Kumagai and Oba) uses a static permittivity of 10.4 to 14.7 by axis.", "Only the nearest neighbours are listed, so longer bonds may be left out.", "The remaining notes are on the crystal's structure and ground state.", "r²SCAN puts Cu's and Ag's filled d levels too high, so such a compound's gap is typically 0.6 to 1.1 eV too narrow, and can close."], "caution": "Some of these results are doubtful; see the notes after them.", "structure": {"cell": {"a": 6.747, "b": 6.841, "c": 7.626}, "sites": [["Ag", "4i", 0, 0, 0.2966], ["Sr", "2b", 0.5, 0, 0], ["Si", "2d", 0, 0.5, 0], ["S", "8k", 0.1827, 0.3164, 0.8422]], "relaxed_in": "r²SCAN", "starting_structure": "a calculated one, made by putting other elements into a structure from the Materials Project or the Crystallography Open Database and relaxing it with the learned potential PET-OMat"}, "values": {"host_band_gap_eV": 2.26, "stable_charges": [0], "further_charges_may_be_stable": true, "transition_levels": []}, "ground_state": {"method": "r²SCAN", "program": "our DFT code", "energy_above_hull_meV_per_atom": 0, "magnetic_order": "none"}, "notes_on_the_results": {"notes": ["VASP then ran DD-RSH-CAM on one of the defect's structures and on the perfect cell, with the atoms held. Those are the states that were stable in r²SCAN or might become so, and the hybrid hasn't tested any other charge. The valence-band top is the perfect cell's highest level, moved by r²SCAN's step from its k-point to the true top, and the gap of 2.3 eV is DD-RSH-CAM's by our DFT code. DD-RSH-CAM's share of exact exchange falls from 100% at short range to 17% at long range, which is the inverse of the crystal's electronic permittivity, and is half way between at 0.4 Å.", "The defect is neutral at every Fermi level, with no level found in the gap. No positive state was found to be stable in the gap. No negative state was found to be stable in the gap.", "Counting from the valence-band top, the study from r²SCAN's energies, in HSE06's gap of 1.7 eV, has no level in the gap.", "At a charge of 0, one Ag atom nearby moves 1.6 Å towards the site, and then has 1 Si at 2.45 Å, 1 S at 2.54 Å, 2 Ag at 3.24 to 3.27 Å and 2 Sr at 3.41 to 3.44 Å.", "No run was made at a negative charge, since the search stops where PBEsol shows no level of the defect's own for more electrons, so such a state isn't ruled out."]}, "run_times": {"this_property": ["Our DFT code, r²SCAN DFPT permittivity and Born charges with their ground state (8 atoms, 96 k-points, further k-points of its own for the field's response): 23 s on 16 vCPUs (AMD EPYC).", "Our DFT code, RPA@r²SCAN dielectric matrix at one q-point with its ground state (8 atoms, 4 k-points, 734 empty bands, 150 eV screening cutoff): 13 s on 16 vCPUs (AMD EPYC).", "Our DFT code, DD-RSH-CAM single point (8 atoms, 96 k-points): 13 min on 16 vCPUs (AMD EPYC).", "Our DFT code, r²SCAN single point (8 atoms, 4×4×4 k-mesh): 5 s on 4 vCPUs (AMD EPYC).", "Our DFT code, HSE06 single point (8 atoms, 96 k-points): 4.3 min on 16 vCPUs (AMD EPYC).", "Our DFT code, r²SCAN single point with band energies (8 atoms, 108 k-points, bands at 4 k-points): 11 s on 4 vCPUs (AMD EPYC).", "Our DFT code, r²SCAN DFPT Γ-point phonons, permittivity and Born charges with their ground state (8 atoms, 96 k-points, further k-points of its own for the field's response): 96 s on 4 vCPUs (Intel Xeon Platinum 8488C).", "pydefect, finite-size charge corrections, 3 runs: 2 to 3 s each on 4 vCPUs (AMD EPYC), summing to 7 s.", "Its runs, timed or not, include those on the perfect crystal, and the semilocal search for the defect's structures."]}}